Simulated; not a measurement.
{"property": "formation energy and charge levels of a defect in a 2D semiconductor or insulator", "host": "monolayer SnS (puckered)", "formula": "SnS", "defect": "an adatom of In", "symbol": "In_ad", "series": ["Adatoms on monolayer SnS, with what is put in changing", "Monolayers with In as an adatom, with the host changing"], "method": "Plane-wave PAW DFT in our DFT code, on a free-standing monolayer that repeats only in its plane, with no symmetry and no vibrations. r²SCAN+rVV10 made 92 rough relaxations in a cell of 48 sites at one k-point, from different sites, remade bonds, random moves and net spins, and from the lowest neutral shapes among 120 relaxations in a learned potential. The search had no starts from the learned potential PET-MAD. In 3,051 other cases its starts gave a neutral form over 0.1 eV (4% of a typical gap) below the other first starts' in 1.0%, and such a form of another defect in 2.4%. That test covered only neutral states. r²SCAN+rVV10 relaxed the lowest few at each charge in the main cell of 100 sites at Γ, and HSE06, which has no dispersion here, relaxed the lowest few of those, and each charge's shape at the next. r²SCAN+rVV10 also tried HSE06's lowest. rev-vdW-DF2 relaxed only r²SCAN+rVV10's lowest, or failing that HSE06's. Each of these three functionals has its own lattice, which is held. Forces were brought under 0.025 eV/Å. The charges from −2 to +2 were tried. The screened hybrid is a single point on HSE06's structure. It is r²SCAN with a share of exact exchange that follows the sheet's calculated screening, from 10% at short range to 100% at long range. Spin–orbit coupling is only in the values that name it, which are single points with any moment along the normal. Each listed charge's lowest state in the main cell was tested by our DFT code's search for lower electronic states. A charged cell is corrected to a lone defect by our own form of the dielectric-slab correction (after Komsa and others, Phys. Rev. X 4, 031044), with r²SCAN+rVV10's static polarisabilities and the far atoms' potentials.", "lab_check_and_known_error": "This kind missed its lab check for levels, sites and ionisation energies, and passed it for the type of doping. The levels were measured by tunnelling in Mo and W dichalcogenides on substrates, while these sheets are free, and are themselves uncertain by 0.1 to 0.35 eV. With spin–orbit shifts added, HSE06's one-electron levels missed 21 measured depths by 0.30 eV on average (14% of the gap, against a mark of 10%), mostly by being shallower, and ordered 87% of clearly different pairs rightly. Its charge transition levels missed 12 by 0.29 eV (15%), the screened hybrid's by 0.27 (14%), and both ordered only 55% rightly. HSE06 had the measured type of doping in 24 of 26 cases, and the site, shape or spin in 10 of 14, some of them measured on thicker crystals, and two hosts' ionisation energies missed by 3% on average. Before doubtful measurements were set aside those were 25 of 29, 10 of 15 and, for three hosts, 6%. No formation energy was checked against a measurement. In r²SCAN+rVV10, and mostly in Mo and W dichalcogenides, a cell about twice as large moved formation energies and levels by 0.02 eV on average (under 1% of the mean energy or gap), though a shallow carrier's can move by 0.2. In that functional VASP repeated 49 formation energies to 0.02 eV on average (0.7% of their mean size), and 99 levels to under 0.01 eV (0.3% of the gap). In 59 cases from across this kind, a search with three times the starts found an HSE06 state that was over 0.1 eV lower (4% of a typical gap) at 10 of 195 charges, by up to 0.85 eV, though at none in a Mo or W dichalcogenide.", "definitions": "A defect counts as named while its guests stay near their sites and no other atom leaves its own by most of a bond. Other defects of the same atoms, such as swaps, weren't searched in full. Charge transition levels are thermodynamic, between the lowest shapes and spins found at each charge, and include the weakly screened energy of charging a sheet in vacuum. Of the band gaps, only the screened hybrid's and G₀W₀'s have that energy too, so a level just beyond another method's edge (a negative depth) can be inside a free sheet's gap. The screened hybrid's depths can be a few tenths of an eV too large, as its gap is mostly wider than G₀W₀'s and lacks spin–orbit coupling. A substrate or a dielectric would narrow the gap, and make donors and acceptors shallower. A carrier spreads over the cell if its mean weight on the outer half of the atoms is over 60% of that on all. A charge that is only such a carrier isn't counted, and a method that doesn't hold a charge has no value for its levels. A defect that is positive at mid-gap acts as a donor, and one that is negative as an acceptor, while a neutral one may still be a deep trap. There two charges are given where a level lies within 0.1 eV, and a neutral defect's spread carrier counts as given up. The screening length is 2π times the in-plane polarisability. One-electron levels are Kohn–Sham eigenvalues above that method's valence band, aligned by the far atoms with no charge correction. They're among the ten bands on either side of the last filled one, less those that spread over the cell. Without spin or spin–orbit coupling each holds two electrons. HSE06's solid reservoirs have r²SCAN+rVV10's cells, which are scaled to its own minimum unless they hold layers, chains or molecules. In a limit that is rich in one of the host's elements, the monolayer sets the other's, and no further compound is considered. A method in which the monolayer is unstable against its elements has no such limits. Heights count from the bent sheet, and nearest atoms are in Å from the defect's middle, with z along the normal. Moments are Hirshfeld's. A small v is a vacancy.", "notes": ["In_ad(-1) ended with another shape in rev-vdW-DF2 than it started with.", "In_ad(-2) bends or strains the whole cell, so its energy depends on the cell's size.", "In_ad(-2) fits the model of its charge poorly, so its correction is less sure.", "At the charge +2, r²SCAN+rVV10 didn't hold a further hole at the defect.", "In the screened hybrid the charge -2 isn't listed as stable, since it's the lowest only at Fermi levels where the perfect sheet itself traps carriers, or within 0.05 eV of those."], "host_values": {"lattice_constants_Å": {"HSE06": [3.965, 4.439], "r²SCAN+rVV10": [3.959, 4.353], "rev-vdW-DF2": [4.053, 4.243]}, "bonds_in_HSE06_Å": {"Sn–S": [2.57, 2.66]}, "band_gap_eV": {"HSE06": 2.23, "screened hybrid": 3.08, "r²SCAN+rVV10": 1.87, "rev-vdW-DF2": 1.51, "r²SCAN+rVV10 with spin–orbit coupling": 1.79, "G₀W₀ from r²SCAN, on HSE06's structure": 3.07}, "valence_band_from_the_vacuum_eV": {"HSE06": -5.21, "screened hybrid": -5.67, "r²SCAN+rVV10": -4.95, "rev-vdW-DF2": -4.79, "r²SCAN+rVV10 with spin–orbit coupling": -4.96}, "static_screening_length_in_r²SCAN+rVV10_Å": 79.6, "carriers_trapped_by_the_perfect_sheet": {"about": "In the same cells and methods, the sheet with no defect was searched for a pair of holes or of electrons that traps itself, from joined atoms and broken bonds, and in HSE06 for a single carrier, from a few distortions. A positive depth means that they are lower trapped than in the band, and a negative one that the state is metastable. No barrier to trapping was calculated, and none of this was checked against a measurement.", "states": [{"carriers": "an electron", "structure_in_HSE06": "Of the host's atoms, these have drawn together: S–Sn from 3.37 to 2.67 Å. Of the host's atoms, these have drawn apart: S–Sn from 2.66 to 3.12 Å, S–Sn from 2.66 to 3.15 Å and S–Sn from 2.66 to 3.26 Å. The sheet bends by 0.3 Å across the cell. The largest moment is 0.31 μB, on Sn.", "transition": "(0/-1)", "below_the_conduction_band_eV": {"HSE06": -0.44, "screened hybrid": -0.01}}, {"carriers": "two electrons", "structure_in_HSE06": "Of the host's atoms, these have drawn together: S–Sn from 3.37 to 2.61 Å, S–Sn from 3.37 to 2.69 Å, S–Sn from 3.37 to 2.75 Å and Sn–Sn from 4.16 to 3.01 Å. Of the host's atoms, these have drawn apart: S–Sn from 2.66 to 3.18 Å, S–Sn from 2.66 to 3.24 Å and S–Sn from 2.66 to 3.52 Å. The sheet bends by 0.4 Å across the cell.", "transition": "(0/-2)", "below_the_conduction_band_eV": {"HSE06": -0.16, "screened hybrid": 0.28, "r²SCAN+rVV10": -0.3}}, {"carriers": "a hole", "structure_in_HSE06": "No bond is made or broken. The sheet bends by 0.2 Å across the cell. The largest moment is 0.32 μB, on Sn.", "transition": "(+1/0)", "above_the_valence_band_eV": {"HSE06": -0.15, "screened hybrid": 0.23}}, {"carriers": "two holes", "structure_in_HSE06": "Of the host's atoms, these have drawn together: S–Sn from 3.37 to 2.60 Å (×2). Of the host's atoms, these have drawn apart: S–Sn from 2.66 to 3.47 Å (×2). The sheet bends by 0.5 Å across the cell.", "transition": "(+2/0)", "above_the_valence_band_eV": {"HSE06": -0.08, "screened hybrid": 0.26, "r²SCAN+rVV10": -0.36}}]}, "formation_energy_eV_per_formula_unit": {"HSE06": -0.82, "r²SCAN+rVV10": -0.77, "rev-vdW-DF2": -0.83}}, "formation_energy_when_neutral_eV": {"from solid In (I4/mmm)": {"HSE06": 1.22, "r²SCAN+rVV10": 1.26, "rev-vdW-DF2": 1.13}}, "energy_released_as_the_free_neutral_atom_joins_the_sheet_eV": {"HSE06": 1.09, "r²SCAN+rVV10": 1.38, "rev-vdW-DF2": 1.3}, "charge_with_the_Fermi_level_at_mid_gap": {"HSE06": "+1", "screened hybrid": "+1", "r²SCAN+rVV10": "+1", "rev-vdW-DF2": "+1"}, "charges_stable_within_the_gap": {"HSE06": [1, -1], "screened hybrid": [1, 0, -1]}, "charge_transition_levels": [{"transition": "(+1/0)", "from_the_vacuum_eV": {"HSE06": -3.48, "screened hybrid": -3.56, "r²SCAN+rVV10": -3.55, "rev-vdW-DF2": -3.61, "r²SCAN+rVV10 with spin–orbit coupling": -3.57}, "above_the_valence_band_eV": {"HSE06": 1.73, "screened hybrid": 2.11, "r²SCAN+rVV10": 1.41, "rev-vdW-DF2": 1.18, "r²SCAN+rVV10 with spin–orbit coupling": 1.39}, "below_the_conduction_band_eV": {"HSE06": 0.5, "screened hybrid": 0.97, "r²SCAN+rVV10": 0.46, "rev-vdW-DF2": 0.33, "r²SCAN+rVV10 with spin–orbit coupling": 0.39}, "notes_on_the_results": {"caution": ["In HSE06 the charge 0 is never the lowest (negative U)."]}}, {"transition": "(0/-1)", "from_the_vacuum_eV": {"HSE06": -3.52, "screened hybrid": -3.54, "r²SCAN+rVV10": -3.48, "rev-vdW-DF2": -3.38, "r²SCAN+rVV10 with spin–orbit coupling": -3.5}, "above_the_valence_band_eV": {"HSE06": 1.69, "screened hybrid": 2.13, "r²SCAN+rVV10": 1.47, "rev-vdW-DF2": 1.41, "r²SCAN+rVV10 with spin–orbit coupling": 1.46}, "below_the_conduction_band_eV": {"HSE06": 0.54, "screened hybrid": 0.95, "r²SCAN+rVV10": 0.4, "rev-vdW-DF2": 0.1, "r²SCAN+rVV10 with spin–orbit coupling": 0.33}, "notes_on_the_results": {"caution": ["In HSE06 the charge 0 is never the lowest (negative U)."]}}, {"transition": "(-1/-2)", "from_the_vacuum_eV": {"HSE06": -2.55, "screened hybrid": -2.65, "r²SCAN+rVV10": -2.62, "r²SCAN+rVV10 with spin–orbit coupling": -2.64}, "above_the_valence_band_eV": {"HSE06": 2.66, "screened hybrid": 3.02, "r²SCAN+rVV10": 2.33, "r²SCAN+rVV10 with spin–orbit coupling": 2.32}, "below_the_conduction_band_eV": {"HSE06": -0.43, "screened hybrid": 0.06, "r²SCAN+rVV10": -0.46, "r²SCAN+rVV10 with spin–orbit coupling": -0.54}, "notes_on_the_results": {"caution": ["In HSE06 and the screened hybrid the perfect sheet's own level for trapped electrons is deeper than this one or within 0.2 eV of it, so in this step the defect holds them little better, if at all."]}}, {"transition": "(+1/-1)", "from_the_vacuum_eV": {"HSE06": -3.5, "screened hybrid": -3.55, "r²SCAN+rVV10": -3.52, "rev-vdW-DF2": -3.5, "r²SCAN+rVV10 with spin–orbit coupling": -3.53}, "above_the_valence_band_eV": {"HSE06": 1.71, "screened hybrid": 2.12, "r²SCAN+rVV10": 1.44, "rev-vdW-DF2": 1.3, "r²SCAN+rVV10 with spin–orbit coupling": 1.43}, "below_the_conduction_band_eV": {"HSE06": 0.52, "screened hybrid": 0.96, "r²SCAN+rVV10": 0.43, "rev-vdW-DF2": 0.21, "r²SCAN+rVV10 with spin–orbit coupling": 0.36}}], "agreement_of_the_methods": "HSE06, r²SCAN+rVV10 and rev-vdW-DF2 agree on the sign of the formation energy from the elements, and span 0.13 eV, or 10% of the largest. HSE06, screened hybrid, r²SCAN+rVV10 and rev-vdW-DF2 agree on its charge at mid-gap. From the vacuum, the 4 functionals' (+1/0) levels span 0.13 eV, or 6% of HSE06's gap. From the vacuum, the 4 functionals' (0/-1) levels span 0.16 eV, or 7% of HSE06's gap. From the vacuum, the 3 functionals' (-1/-2) levels span 0.10 eV, or 4% of HSE06's gap. From the vacuum, the 4 functionals' (+1/-1) levels span 0.05 eV, or 2% of HSE06's gap.", "states": [{"charge": 1, "method": "HSE06", "net_spin_μB": 0, "structure": "One In lies 1.99 Å beyond the sheet's outer plane of atoms, with 1 S at 2.74 Å and 2 Sn at 3.25 Å.", "Bader_charges_e": ["In +0.55"], "one_electron_levels_in_the_gap_eV": {"HSE06": [], "r²SCAN+rVV10 with spin–orbit coupling": []}, "charge_correction_eV": 0.57, "nearest_atoms": ["In 0.00 0.00 3.39", "S 0.00 1.39 1.03", "Sn -1.94 -1.56 1.31", "Sn 1.94 -1.56 1.31", "S 0.00 -3.30 0.97"], "next_states_found": [{"higher_by_eV": {"HSE06": 0.0}, "net_spin_μB": 0, "structure": "One In lies 1.86 Å beyond the sheet's outer plane of atoms, in a hollow, with 2 S at 2.95 Å and 2 Sn at 3.09 and 3.33 Å."}]}, {"charge": 0, "method": "HSE06", "net_spin_μB": 1, "structure": "One In lies 1.95 Å beyond the sheet's outer plane of atoms, bridging two atoms, with 1 S at 2.74 Å and 2 Sn at 3.12 and 3.24 Å. The sheet bends by 0.1 Å across the cell.", "largest_moments_μB": ["Sn 0.28", "In 0.26", "S 0.07", "Sn 0.06"], "Bader_charges_e": ["In +0.35"], "one_electron_levels_in_the_gap_eV": {"HSE06": ["1.42: up, filled, 47% on Sn, 28% on S, 24% on In", "2.07: down, empty, 57% on Sn, 31% on S, 12% on In"], "r²SCAN+rVV10 with spin–orbit coupling": ["1.31: filled"]}, "nearest_atoms": ["In 0.00 0.00 3.49", "S -0.23 1.37 1.13", "Sn 1.64 -1.69 1.44", "Sn -2.13 -1.63 1.67", "Sn 1.79 3.06 1.51"], "next_states_found": [{"higher_by_eV": {"HSE06": 0.02}, "net_spin_μB": 1, "structure": "One In lies 1.96 Å beyond the sheet's outer plane of atoms, with 1 S at 2.73 Å and 2 Sn at 3.18 Å."}]}, {"charge": -1, "method": "HSE06", "net_spin_μB": 0, "structure": "One In lies 1.90 Å beyond the sheet's outer plane of atoms, with 1 S at 2.74 Å and 2 Sn at 3.16 and 3.24 Å. Of the host's atoms, these have drawn together: S–Sn from 3.37 to 2.71 Å, S–Sn from 3.37 to 2.75 Å and Sn–Sn from 3.96 to 2.98 Å. Of the host's atoms, these have drawn apart: S–Sn from 2.66 to 3.38 Å, S–Sn from 2.66 to 3.49 Å and S–Sn from 2.66 to 3.91 Å. The sheet bends by 0.5 Å across the cell.", "Bader_charges_e": ["In +0.35"], "one_electron_levels_in_the_gap_eV": {"HSE06": ["0.79: filled, 60% on Sn, 23% on S, 18% on In"], "r²SCAN+rVV10 with spin–orbit coupling": ["0.67 (×2): filled"]}, "charge_correction_eV": 0.47, "nearest_atoms": ["In 0.00 0.00 3.59", "S 0.05 1.48 1.29", "Sn -2.60 -0.86 2.02", "Sn 1.80 -1.80 1.58", "Sn 2.11 3.13 1.59", "S 0.07 -3.62 1.30", "Sn -1.91 3.32 1.61"], "next_states_found": [{"higher_by_eV": {"HSE06": 0.24}, "net_spin_μB": 0, "structure": "One In lies 1.92 Å beyond the sheet's outer plane of atoms, with 1 S at 2.71 Å and 2 Sn at 3.10 Å. Of the host's atoms, these have drawn apart: S–Sn from 2.66 to 3.31 Å (×2). The sheet bends by 0.5 Å across the cell."}, {"higher_by_eV": {"HSE06": 0.65}, "net_spin_μB": 2, "structure": "One In lies 1.85 Å beyond the sheet's outer plane of atoms, with 1 S at 2.71 Å and 2 Sn at 3.13 Å. Of the host's atoms, these have drawn apart: S–Sn from 2.66 to 3.13 Å. The sheet bends by 0.3 Å across the cell."}]}, {"charge": -2, "method": "HSE06", "net_spin_μB": 1, "structure": "One Sn lies 0.33 Å outwards and 1.12 Å sideways from a site of Sn, with 2 S at 2.56 and 2.67 Å, 1 Sn at 2.97 Å and 1 In at 3.05 Å. From it, that site's other neighbours are 2 S at 3.56 and 4.24 Å. One In lies 1.87 Å beyond the sheet's outer plane of atoms, bridging two atoms, with 1 S at 2.74 Å and 2 Sn at 3.05 and 3.19 Å. Of the host's atoms, these have drawn together: S–Sn from 3.37 to 2.75 Å. Of the host's atoms, these have drawn apart: S–Sn from 2.66 to 3.16 Å and S–Sn from 2.66 to 3.35 Å. The sheet bends by 0.7 Å across the cell.", "largest_moments_μB": ["Sn 0.34", "In 0.30", "Sn 0.06", "S 0.06"], "Bader_charges_e": ["Sn +0.47", "In +0.15"], "one_electron_levels_in_the_gap_eV": {"HSE06": ["0.80: up, filled, 59% on Sn, 21% on S, 19% on In", "1.25: up, filled, 48% on Sn, 28% on In, 23% on S", "0.85: down, filled, 59% on Sn, 21% on S, 20% on In", "2.06: down, empty, 55% on Sn, 26% on S, 18% on In"], "r²SCAN+rVV10 with spin–orbit coupling": ["0.68: filled", "0.71: filled", "1.06: filled", "1.64: empty"]}, "charge_correction_eV": 2.12, "nearest_atoms": ["Sn -1.09 0.00 2.36", "In 1.42 0.82 3.88", "S -0.42 -0.27 -0.10", "S -2.21 2.28 1.52", "S 1.67 2.29 1.58", "Sn -3.86 -1.06 2.27", "S 1.79 -3.03 1.68", "Sn 3.39 -1.10 2.27", "S -2.50 -3.18 1.61", "Sn 1.58 1.31 -0.79", "Sn 1.66 -2.98 -0.85", "Sn -2.30 1.35 -0.92", "Sn -2.35 -3.06 -0.91"], "next_states_found": [{"higher_by_eV": {"HSE06": 0.33}, "net_spin_μB": 1, "structure": "One In lies 1.91 Å beyond the sheet's outer plane of atoms, in line with a site of Sn on the sheet's far side along the normal, with 1 S at 2.72 Å and 2 Sn at 3.07 Å. Of the host's atoms, these have drawn apart: S–Sn from 2.66 to 3.45 Å and S–Sn from 2.66 to 3.46 Å. The sheet bends by 0.7 Å across the cell."}]}], "lowest_neutral_shapes_of_the_search": [{"method": "r²SCAN+rVV10, roughly, in the small cell", "above_the_lowest_eV": 0.0, "net_spin_μB": 1, "structure": "One In lies 1.93 Å beyond the sheet's outer plane of atoms, bridging two atoms, with 1 S at 2.71 Å and 2 Sn at 3.08 and 3.27 Å."}, {"method": "r²SCAN+rVV10, roughly, in the small cell", "above_the_lowest_eV": 0.01, "net_spin_μB": 1, "structure": "One In lies 2.00 Å beyond the sheet's outer plane of atoms, bridging two atoms, with 1 S at 2.75 Å and 1 Sn at 3.07 Å."}], "run_times": ["r²SCAN+rVV10 single point in our DFT code (48 atoms): 20 s on 4 vCPUs (AMD EPYC).", "r²SCAN+rVV10 rough relaxations of the search, up to eight in turn, in our DFT code, 20 runs (49 atoms): 88 to 6,863 s each on 4 vCPUs (AMD EPYC 9755).", "relaxations with a learned potential, and not DFT (49 atoms): 3 s on one shared H100.", "r²SCAN+rVV10 single point in our DFT code, 6 runs (100 to 101 atoms): 27 to 136 s each on 16 vCPUs (AMD EPYC, AMD EPYC 9755).", "r²SCAN+rVV10 relaxation in our DFT code, 10 runs (101 atoms): 106 to 383 s each on 16 vCPUs (AMD EPYC 9755, Intel Xeon 6975P-C).", "HSE06 single point in our DFT code (100 atoms): 14 s on one H100.", "HSE06 relaxation in our DFT code, 17 runs (101 atoms): 12 to 32 s each on one H100.", "HSE06 search for a lower electronic state in our DFT code, 6 runs (101 atoms): 28 to 32 s each on one H100.", "r²SCAN+rVV10 search for a lower electronic state in our DFT code, 5 runs (101 atoms): 197 to 320 s each on 16 vCPUs (AMD EPYC 9755).", "screened hybrid single point in our DFT code (100 atoms): 29 s on one H100.", "screened hybrid single point with a search for a lower electronic state in our DFT code, 4 runs (101 atoms): 34 to 96 s each on one H100.", "rev-vdW-DF2 single point in our DFT code (100 atoms): 29 s on 16 vCPUs (AMD EPYC).", "rev-vdW-DF2 relaxation with a search for a lower electronic state in our DFT code, 4 runs (101 atoms): 161 to 707 s each on 16 vCPUs (AMD EPYC 9755).", "r²SCAN+rVV10 spin–orbit single point in our DFT code (100 atoms): 15 s on one H200.", "r²SCAN+rVV10 spin–orbit single point with a search for a lower electronic state in our DFT code, 4 runs (101 atoms): 11 to 27 s each on one H100."]}